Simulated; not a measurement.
{"formula": "FePd3", "space_group": "I4/mmm", "property": "magnetic ground state among collinear orders", "method": {"name": "r²SCAN", "program": "dft", "known_error": "On metals of V to Ni other than oxides and halides in our tests, it told rightly whether a magnet has a net moment or is an antiferromagnet in 82 of 96, made strong magnets' net moments 14% too large on average, and gave moments to 13 of 22 that have no magnetic order. Its competing phases and elements may have used any of our builds. Put on one zero, their energies agreed within 0.13 meV per atom in nine of ten, but about one magnetic run in fifty ended in another state."}, "notes": ["The moments are spins alone, and a site's is that within a sphere whose radius is about 0.4 of its atom's shortest bond.", "A label such as Pd1 counts that element's sites, in the structure's order.", "Moments that are too large can reverse the polarisation's sign, as they do in iron.", "r²SCAN puts the magnetic metals Cr, Fe and Co too low in energy beside many of their compounds, so one that has been made can seem unstable, most of all where that element is among its competing phases.", "In our tests r²SCAN made most magnetic metals' net moments too large, a few by over half. A weak moment can be several times too large, and even a large one may not be real."], "caution": "Some of these results are doubtful; see the notes after them.", "structure": {"cell": {"a": 3.883, "c": 7.633}, "sites": [["Fe", "2a", 0, 0, 0], ["Pd", "2b", 0, 0, 0.5], ["Pd", "4d", 0, 0.5, 0.25]], "relaxed_in": "r²SCAN", "starting_structure": "a calculated one from the Open Quantum Materials Database"}, "values": {"magnetic_order": "ferromagnetic", "kind_of_order_is_decided_in_this_method": true, "net_moment_μB_per_formula_unit": 4.15, "magnetisation_T": 0.84, "site_moments_μB": {"Fe": 3.52, "Pd1": 0.19, "Pd2": 0.3}, "spin_polarisation_at_fermi_level_percent": -33, "list_of_orders_from_another_structure_or_filling": [{"order": "parallel spins", "energy_meV_per_magnetic_atom": 0}, {"order": "spins opposed in 1/4 of the Fe–Fe pairs at 4.35 Å and half at 6.15 Å", "energy_meV_per_magnetic_atom": 45}, {"order": "spins opposed in 2/3 of the Fe–Fe pairs at 4.35 Å and none at 6.15 Å", "energy_meV_per_magnetic_atom": 77}, {"order": "spins opposed in half of the Fe–Fe pairs at 4.35 Å and all at 6.15 Å", "energy_meV_per_magnetic_atom": 95}]}, "measured": ["Measured on FePd3 (Cu3Au type, Pm-3m): ordered moment 2.86 μB (for Fe).", "Measured on FePd3 (Cu3Au (L1_2) type, ordered, Pm-3m): ordered moment 3 μB (for Fe, extrapolated to 0 K, neutron diffraction and magnetization).", "Measured on FePd3 (Cu3Au type, Pm-3m): ordered moment 2.73 μB (for Fe, 300 K, neutron diffraction and magnetization).", "Measured on FePd3 (Cu3Au type, Pm-3m): saturation moment per atom 1.06 μB (300 K).", "Measured on FePd3 (Cu3Au type, Pm-3m): saturation moment per atom 1 μB (approximate value).", "Measured on Pd3Fe (Cu3Au type, Pm-3m): saturation moment per atom 1.1 μB (polycrystal, atomically ordered, extrapolated to 0 K, magnetisation)."], "ground_state": {"method": "r²SCAN", "program": "dft", "energy_above_hull_meV_per_atom": 6}, "notes_on_the_results": {"notes": ["By their coarse meshes of k-points, the list's energies can be several meV off.", "The runs in the list of orders had another structure, spin state or filling of the orbitals than the ground state, so their energies don't measure the coupling of its spins.", "The polarisation is averaged over about 0.1 eV, and is negative since it favours the minority spin.", "The crystal's relaxation began in space group Fm-3m with 4 atoms in the primitive cell, and didn't keep that symmetry.", "Another structure of this formula, one built by analogy with a form of MnPd₃, in space group I4/mmm too but with its atoms arranged differently, lies 6 meV per atom below the crystal.", "This is the lowest state found from seven collinear starts. The list's distances and energies, per Fe, are from rougher runs with fewer k-points, on the structure to which parallel spins first relaxed. With the two compared states relaxed and with the full k-points, the best other state of short period (spins opposed in 2/3 of the pairs at 4.35 Å and none at 6.15 Å) lies 124 meV per Fe higher. An order that turns over less often, as with two layers up and two down, or unevenly, as with one spin in four, lies closer to parallel spins, at +45 meV per Fe in the rougher runs, but isn't counted as the best other state. The list leaves out further states, from +123 up.", "Parallel spins gain 332 meV per Fe by a distortion that changes the crystal's symmetry, to which an opposed order led, and the comparison allows for that."]}}